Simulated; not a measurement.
{"formula": "K6Te2Se", "space_group": "Immm", "property": "orbital make-up of the electronic states", "method": {"name": "r²SCAN+rVV10, with Löwdin's projections of the states", "program": "our DFT code", "known_error": "In our tests on 61 crystals, our DFT code and VASP agreed within 0.05 eV on a centre and 1 point on a share nine times in ten, but another choice of orbitals often changes a share by 10 to 60% of itself, and typically moves a centre by 0.1 eV, or by 0.3 for an early metal's d and 0.7 for a metal's p."}, "notes": ["Our DFT code projects the states on free atoms' orbitals, made orthogonal by Löwdin's method, and our own script averages over energy, so counts and shares are approximate.", "A shell's centre is the mean energy of the middle 80% of its filled states, over all its element's atoms, and its marks are the means around their 10% and 90% points. Its count includes its share of the bonds, so a formally empty shell has one too.", "Energies are from the valence-band top, and states are counted down to −17 eV. A shell may have gaps between its marks, so its centre is a mean and needn't be a level. Weight in a distant band can pull a mark far out, and the centre too.", "The shares of the highest filled and the lowest empty state are means over any states that are degenerate with them. Those within 0.3 eV can differ, since a flatter band nearby can outweigh that state.", "These states are calculated without spin–orbit coupling, which would split Se 4p and Te 5p.", "The remaining notes are on the crystal's structure and ground state.", "The gap in r²SCAN+rVV10 is typically 20 to 30% too narrow, by our tests.", "With spin–orbit coupling a gap in r²SCAN+rVV10 is usually too narrow, so it needn't be nearer the real one than the gap without."], "caution": "Some of these results are doubtful; see the notes after them.", "values": {"filled_shells": {"K 3p": {"electrons_per_atom": 6.0, "centre_eV": -13.37, "lower_mark_eV": -13.5, "upper_mark_eV": -13.3}, "Te 5s": {"electrons_per_atom": 1.8, "centre_eV": -8.68, "lower_mark_eV": -8.7, "upper_mark_eV": -8.6}, "Te 5p": {"electrons_per_atom": 5.4, "centre_eV": -0.24, "lower_mark_eV": -0.7, "upper_mark_eV": 0.0}, "Se 4p": {"electrons_per_atom": 5.4, "centre_eV": -0.32, "lower_mark_eV": -0.7, "upper_mark_eV": -0.1}}, "shares_within_0.3_eV_of_the_valence_band_top_percent": {"Te 5p": 66, "Se 4p": 29, "the rest": 5}, "shares_within_0.3_eV_of_the_conduction_band_bottom_percent": {"Te 5s": 13, "Te 5p": 3, "Se 4p": 1, "the rest": 83}, "shares_of_the_highest_filled_state_percent": {"Te 5p": 97, "the rest": 3}, "shares_of_the_lowest_empty_state_percent": {"Te 5s": 14, "the rest": 86}}, "structure": {"cell": {"a": 5.625, "b": 7.97, "c": 16.844}, "sites": [["K", "4g", 0, 0.2646, 0], ["K", "8l", 0, 0.2427, 0.3389], ["Te", "4i", 0, 0, 0.1654], ["Se", "2c", 0.5, 0.5, 0]], "relaxed_in": "r²SCAN+rVV10", "starting_structure": "a calculated one from the Alexandria database"}, "ground_state": {"method": "r²SCAN+rVV10", "program": "our DFT code", "energy_above_hull_meV_per_atom": 6, "magnetic_order": "none"}, "notes_on_the_results": {"notes": ["The highest energy at which K 3p holds most of the states is −13.19 eV, and the next band begins 2.80 eV above that.", "The rest of the states lies in shells that aren't named, such as most elements' outer s, or in no orbital, as between the atoms. At the conduction-band bottom it is so large that the named shells are a poor description. Most metals' empty p shells aren't projected on, so their neighbours' counts and shares take in part of that weight."]}, "run_times": {"this_property": ["Our DFT code, r²SCAN+rVV10 single point with density of states (9 atoms, 5×5×5 k-mesh, 11×11×11 k-mesh for the density of states): 56 s on 16 vCPUs (Intel Xeon)."]}}